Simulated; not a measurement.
{"formula": "La3TaO7", "space_group": "Cmcm", "property": "a calculation that gave no result", "of": {"calculation": "a search for hops in a learned potential", "settings": {"ion": "O", "by": "interstitial"}}, "method": {"name": "a search for hops in a learned potential, for the crystal as relaxed in r²SCAN", "program": "UPET 0.3.1, and the DFT code"}, "notes": ["The remaining notes are on the crystal's structure and ground state.", "In a wide-gap oxide of Ti, V, Nb, Ta, Mo or W, the gap in r²SCAN is typically 0 to 15% below the measured edge of absorption, by our tests."], "structure": {"cell": {"a": 11.198, "b": 7.58, "c": 7.778}, "sites": [["La", "4a", 0, 0, 0], ["La", "8g", 0.227, 0.2982, 0.25], ["Ta", "4b", 0, 0.5, 0], ["O", "4c", 0, 0.4375, 0.25], ["O", "8g", 0.1301, 0.0246, 0.25], ["O", "16h", 0.1242, 0.315, 0.533]], "relaxed_in": "r²SCAN", "starting_structure": "a calculated one from the Materials Project"}, "ground_state": {"method": "r²SCAN", "program": "dft", "energy_above_hull_meV_per_atom": 0, "magnetic_order": "none"}, "notes_on_the_results": {"notes": ["No barrier is given for interstitial O, since the search in the learned potential failed to reach the saddle of a hop that may decide the barrier, and a second search, in PET-OMat, gave no sound path either. So DFT had no sound path to calculate. The search ran in the learned potential PET-MAD, in a supercell of 88 atoms that repeats every 10.9 Å, with the crystal's lattice held. The interstitial and its saddles were then relaxed again in a cell of 264 atoms (15.6 Å), whose energies are given. The potential has no notion of charge. The interstitial can rest in several forms. Form A is spread out, with 4 O atoms off their sites in place of 3, whose sites span 4.40 Å. Form B, which is 0.13 eV higher, is a pair of O atoms 2.30 Å apart that share one O1 site. Form C, which is 0.51 eV higher, is a pair of O atoms 2.33 Å apart that share one O3 site. Form D, which is 0.54 eV higher, is spread out, with 3 O atoms off their sites in place of 2, whose sites span 2.78 Å. Energies are counted from the interstitial's lowest form. The interstitial's lowest hops are one from form C to form D, in which 2 atoms move together, by 0.97 and 0.90 Å, with its saddle at 0.55 eV; one from form B to form C, in which 4 atoms move together, by 2.93, 2.20, 1.26 and 0.90 Å, at 0.67 eV (1.05 in the smaller cell); one from form B to form D, in which 4 atoms move together, by 1.71, 1.60, 1.26 and 0.97 Å, at 0.82 eV; one from form B to form C, in which 3 atoms move together, by 2.42, 1.26 and 0.90 Å, at 0.82 eV; one from form C to form D, in which 4 atoms move together, by 3.22, 1.60, 0.97 and 0.90 Å, at 0.83 eV. Of 53 candidate hops, 13 were followed to a saddle. As the potential relaxes them, without DFT, the hops that it followed to a saddle cross the crystal along a at 0.67 eV, which fails a check and may be far off. That figure doesn't count as a value. Halfway along, and roughly relaxed by the potential in the smaller cell, one hop whose saddle wasn't reached lies at 0.72 eV. The search broke down there, so that is no result. The search was then repeated with PET-OMat as the potential. As the potential relaxes them, without DFT, the hops that it followed to a saddle cross the crystal in the ab plane at 0.68 eV, which fails a check and may be far off. That figure doesn't count as a value. Every barrier, place, length and energy here, but the perfect crystal's, comes from structures that the learned potential relaxed and DFT didn't. Fixed settings of the search for hops, unless a run says otherwise: BFGS relaxes the defect's forms to 0.015 eV/Å or for 150 steps, whichever comes first. A band starts with 5 to 9 images between its ends, and has springs of 1 eV/Å² and the improved tangent. FIRE moves it to 0.3 eV/Å or for 25 steps, and then, with its top image climbing and looser limits for the others, to 0.04 eV/Å or for 80 steps. A band that passes a resting place is split there. A top image that hasn't settled is then moved on its own, by BFGS. A hop is given up if its ends relax to other places, if over 0.12 eV/Å is left on its top image, or if an atom jumps over 2.2 Å between images. In a larger cell BFGS relaxes each form and saddle to 0.01 eV/Å or for 110 steps, with a saddle kept from moving along its band. Any band still running 120 minutes into the search is stopped, and so is any relaxation at 180 minutes. Within one search, any second potential only recalculates the energies, with no atom moved, and its figures aren't given here.", "In hindsight, the atoms don't move in step in the hops whose moves are 0.97 and 0.90 Å; and 2.93, 2.20, 1.26 and 0.90 Å, though they're said to move together. At the top of each path, at least one of them has under a third of the fastest one's pace, for the length of its move."]}, "run_times": {"this_calculation": ["The learned potential PET-MAD, relaxations and nudged elastic bands for an interstitial's hops (89 atoms, at least 13 paths, minima and saddles relaxed again with 265 atoms): 75 min on 16 vCPUs (AMD EPYC).", "The learned potential PET-OMat, relaxations and nudged elastic bands for an interstitial's hops (89 atoms, at least 32 paths, minima and saddles relaxed again with 265 atoms): 2.1 h on 16 vCPUs (AMD EPYC).", "Together these used 53 vCPU-hours."]}}